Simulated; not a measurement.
{"formula": "NbIr2Te6", "space_group": "C2/m", "property": "plasma frequency and Fermi velocity", "method": {"name": "r²SCAN+rVV10", "program": "The DFT code and BoltzTraP2 26.3.1", "known_error": "In our tests on 28 metals, its plasma frequencies missed the measured ones by 13% in the median and were mostly too high, most of all in the magnets Fe and FeSn, at 1.7 and 2.6 times the measured."}, "notes": ["BoltzTraP2 interpolated the bands from 663 irreducible k-points. The sums over the Fermi surface are at 300 K, without spin–orbit coupling. The plasma frequency is Drude's, unscreened. All electrons are taken to have one mean free path λ, which isn't calculated. Correlations that make electrons heavier are left out."], "structure": {"cell": {"a": 20.224, "b": 3.921, "c": 5.754, "beta": 90.75}, "sites": [["Ir", "4i", 0.3367, 0, 0.4783], ["Nb", "2a", 0, 0, 0], ["Te", "4i", 0.1201, 0, 0.7896], ["Te", "4i", 0.2165, 0, 0.2746], ["Te", "4i", 0.4518, 0, 0.6984]], "relaxed_in": "r²SCAN+rVV10", "starting_structure": "a calculated one from the Open Quantum Materials Database"}, "values": {"plasma_frequency_eV": 2.79, "rms_fermi_velocity_1e5_m_per_s": 4.0, "resistivity_times_mean_free_path_1e-16_ohm_m2": 27.3, "lowest_plasma_frequency_eV": 2.06, "highest_plasma_frequency_eV": 3.7, "resistivity_times_mean_free_path_along_best_axis_1e-16_ohm_m2": 16.6, "resistivity_times_mean_free_path_along_worst_axis_1e-16_ohm_m2": 46.2}, "ground_state": {"method": "r²SCAN+rVV10", "program": "dft", "energy_above_hull_meV_per_atom": 88, "magnetic_order": "none"}, "notes_on_the_results": {"notes": ["The plasma frequency is 3.70 eV at 11° from the normal to the bc plane, 2.33 along b and 2.06 at 11° from c, with a root mean square of 2.79. On their own k-mesh, these sums have 0.47 states per eV and atom at the Fermi level.", "The resistivity times λ is 16.6 × 10⁻¹⁶ Ω m² at 12° from the normal to the bc plane, 35.3 along b and 46.2 at 12° from c, with a harmonic mean of 27.3."]}, "run_times": {"this_property": ["r²SCAN+rVV10 single point with band energies, 5 runs (9 atoms, 200 k-points): from 9 s (bands at 95 k-points) to 49 s (bands at 663 k-points) on 16 vCPUs, summing to 2.4 min.", "BoltzTraP2, band interpolation and Boltzmann transport, 3 runs (9 atoms, 4 bands): from 2 s (95 irreducible k-points) to 3 s (663 irreducible k-points) on 4 vCPUs (Intel Xeon), summing to 8 s.", "Together these used 39 vCPU-minutes."]}}